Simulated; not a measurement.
{"formula": "Mg6Ag5Sn", "space_group": "Immm", "property": "Bader charges", "method": {"name": "r²SCAN, with Bader's analysis of the density", "program": "our DFT code", "known_error": "In our tests on over 100 crystals, our DFT code's and VASP's mean charges of an element differed by 0.01 e in the median, and by about 0.3 e at most, in perchlorates, where our DFT code's match a calculation with all the electrons."}, "notes": ["Sites are numbered by element in the order of the structure's list, and are given only where an element's atoms differ by 0.05 e or more.", "A Bader charge is not an oxidation state: in a salt it's usually smaller, and in an alloy it also counts how the atoms share the space.", "Our own script averages the atoms' charges, and gives any maximum of the density on a bond between two like atoms of a non-metal or metalloid to those atoms.", "Electrons between the atoms, as in an electride, count as an atom's unless the density has a maximum there.", "The values leave out spin–orbit coupling."], "structure": {"cell": {"a": 4.645, "b": 6.942, "c": 14.007}, "sites": [["Mg", "4g", 0, 0.2318, 0], ["Mg", "8l", 0, 0.2586, 0.328], ["Ag", "2b", 0, 0.5, 0.5], ["Ag", "4i", 0, 0, 0.1668], ["Ag", "4j", 0.5, 0, 0.3357], ["Sn", "2c", 0.5, 0.5, 0]], "relaxed_in": "r²SCAN", "starting_structure": "a calculated one from the Alexandria database"}, "values": {"mean_charges_e": {"Mg": 1.55, "Ag": -1.54, "Sn": -1.59}, "charges_of_unlike_sites_e": {"Ag1": -1.49, "Ag2": -1.69, "Ag3": -1.43}, "mean_basin_volumes_Å3": {"Mg": 6.4, "Ag": 30.3, "Sn": 35.9}}, "ground_state": {"method": "r²SCAN", "program": "our DFT code", "energy_above_hull_meV_per_atom": 28, "magnetic_order": "none"}, "run_times": {"this_property": ["Our DFT code, r²SCAN single point with Bader charges (12 atoms, 432 k-points): 12 s on 16 vCPUs (AMD EPYC)."]}}